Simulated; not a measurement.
{"formula": "C6H6CuIN2O", "space_group": "P2_1/c", "property": "effective masses", "method": {"name": "r²SCAN+rVV10 without spin–orbit coupling or phonons, as the bare bands' conductivity masses, averaged over each edge's carriers at 300 K", "program": "The DFT code and BoltzTraP2 26.3.1"}, "notes": ["A carrier's mass is the harmonic mean over directions.", "The distance to the next band is the least at one k-point, among the states within 0.1 eV of the edge.", "A density-of-states mass gives the effective density of states at 300 K, and can lie under the conductivity mass where a band isn't parabolic.", "Spin–orbit coupling on its heavy atoms can change the masses markedly.", "Values are capped at 50 mₑ. A heavier mass is only rough, and the interpolation's noise can make it far too light.", "Coordinates of k are in the reciprocal axes of the conventional cell.", "The remaining notes are on the crystal's structure and ground state.", "Another structure of this formula may hold other molecules, as an isomer does, and then isn't a form of the same compound.", "r²SCAN binds monovalent Cu in halides too weakly against divalent Cu and the metal, by 0.3 to 0.5 eV for each Cu atom in our tests against measurement. So it makes the real CuCl, CuBr and CuI unstable, and halides with less Cu too stable.", "r²SCAN+rVV10 puts Cu's and Ag's filled d levels too high, so such a compound's gap is typically 0.6 to 1.1 eV too narrow, and can close."], "caution": "Some of these results are doubtful; see the notes after them.", "structure": {"cell": {"a": 13.383, "b": 3.98, "c": 16.31, "beta": 108.42}, "sites": [["Cu", "4e", 0.0683, 0.0362, 0.2536], ["C", "4e", 0.1495, 0.214, 0.6203], ["C", "4e", 0.2202, 0.1307, 0.5775], ["C", "4e", 0.2786, 0.0192, 0.2285], ["C", "4e", 0.325, 0.2286, 0.6124], ["C", "4e", 0.3547, 0.097, 0.1904], ["C", "4e", 0.4052, 0.1389, 0.5696], ["O", "4e", 0.4981, 0.0921, 0.6136], ["N", "4e", 0.177, 0.1098, 0.1942], ["N", "4e", 0.3695, 0.1077, 0.4836], ["H", "4e", 0.0676, 0.1384, 0.5952], ["H", "4e", 0.193, -0.0171, 0.5189], ["H", "4e", 0.2987, 0.6228, 0.7883], ["H", "4e", 0.2952, 0.3237, 0.95], ["H", "4e", 0.419, 0.0419, 0.4492], ["H", "4e", 0.4355, 0.0196, 0.2211], ["I", "4e", 0.1146, 0.5507, 0.3658]], "relaxed_in": "r²SCAN+rVV10", "starting_structure": "a measured one from the Crystallography Open Database"}, "values": {"electron_mass_mₑ": 34, "electron_masses_by_direction_mₑ": {"along b": 19, "at 13° from a": 45, "at 13° from the normal to the ab plane": "over 50"}, "electron_density_of_states_mass_mₑ": 15, "effective_density_of_conduction_states_at_300_K_per_cm3": 1.5e+21, "conduction_bottom_at": "zone-boundary point k = (0, 0.5, 0)", "distance_to_the_next_conduction_band_eV": 0.0, "hole_mass_mₑ": 1.4, "hole_masses_by_direction_mₑ": {"along b": 0.46, "along c": "over 50", "normal to the bc plane": "over 50"}, "hole_density_of_states_mass_mₑ": 4.8, "effective_density_of_valence_states_at_300_K_per_cm3": 2.7e+20, "valence_top_at": "zone-boundary point k = (0.5, 0, 0)", "distance_to_the_next_valence_band_eV": 0.0}, "ground_state": {"method": "r²SCAN+rVV10", "program": "dft", "energy_above_hull_meV_per_atom": 186, "magnetic_order": "none"}, "notes_on_the_results": {"notes": ["The conduction band comes within 0.02 eV of its bottom at the zone-boundary point k = (0.5, 0, 0) too.", "Electrons, whose edge lies at the zone-boundary point k = (0, 0.5, 0): 19.4 mₑ along b, 45.0 at 13° from a and 71 at 13° from the normal to the ab plane, with a harmonic mean of 34.2. Their band comes within 0.02 eV of that edge at the zone-boundary point k = (0.5, 0, 0), where the gap counts as direct. Their density-of-states mass, with all bands and valleys, is 15.2 mₑ. Two bands meet at the edge, to within 5 meV.", "Holes, whose edge lies at the zone-boundary point k = (0.5, 0, 0): 0.46 mₑ along b, 750 along c and over 100000 normal to the bc plane, with a harmonic mean of 1.39. Their density-of-states mass, with all bands and valleys, is 4.85 mₑ. At the edge's own wavevector, the next band lies 0.01 eV lower. Among the states within 0.1 eV of the edge, that vertical distance falls to zero.", "With spin–orbit coupling the valence top is at Γ, so the holes' masses may differ from these.", "A check of the slopes at some points suggests that the interpolation makes the electrons about 10% too heavy.", "The remaining notes are on the crystal's structure and ground state.", "Its volume ends 6% smaller than in the measured structure from which it began. The calculation leaves out thermal and zero-point expansion.", "Another structure of this formula, a measured one (COD 7110881) in space group P2_1/c too but with its atoms arranged differently, lies 130 meV per atom above the crystal."], "on_the_method": {"known_error": "We have no test on bands as narrow as its electrons', whose masses depend strongly on the functional, and whose real carriers often hop as small polarons, while in our tests the holes' masses of nine semiconductors were 13% off HSE06's."}}, "run_times": {"this_property": ["r²SCAN+rVV10 single point with band energies, 6 runs (68 atoms, 18 k-points): from 7 s (bands at 1 k-point) to 2.7 min (bands at 320 k-points) on 16 vCPUs, summing to 8.5 min.", "BoltzTraP2, band interpolation and Boltzmann transport (68 atoms, 10 bands, 240 irreducible k-points): 3 s on 4 vCPUs (AMD EPYC).", "Together these used 2.3 vCPU-hours."]}}